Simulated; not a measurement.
{"formula": "LiMgF3", "space_group": "R3c", "property": "spin–orbit splittings at the band edges", "method": {"name": "r²SCAN with spin–orbit coupling", "program": "dft", "known_error": "In our tests on 11 semiconductors with no atom heavier than tellurium, r²SCAN's split-off energies were typically 5% under the measured ones (in Carrier and Wei, arXiv:cond-mat/0403409), while its gaps are usually too narrow, and its spin splittings have had only one test against measurement (Sakano et al., arXiv:1205.3005)."}, "notes": ["The bands, and so the gap, were made self-consistent with spin–orbit coupling, with no atom moved.", "The remaining notes are on the crystal's structure and ground state.", "The gap of a halide in r²SCAN is typically 25 to 35% too narrow, by our tests."], "caution": "Some of these results are doubtful; see the notes after them.", "structure": {"cell": {"a": 5.003, "c": 13.645}, "sites": [["Li", "6a", 0, 0, 0], ["Mg", "6a", 0, 0, 0.2069], ["F", "18b", 0.0304, 0.3532, 0.2792]], "relaxed_in": "r²SCAN", "starting_structure": "a calculated one, made by putting other elements into a structure from the Materials Project or the Crystallography Open Database and relaxing it with the learned potential PET-OMat"}, "values": {"r²SCAN_gap_without_the_coupling_eV": 8.75, "r²SCAN_gap_with_the_coupling_eV": 8.74, "valence_top_at": "Γ", "conduction_bottom_at": "Γ", "valence_spin_splitting_meV": 0, "valence_spin_splitting_coefficient_α_eV_Å": "under 0.05", "conduction_spin_splitting_meV": 0, "conduction_spin_splitting_coefficient_α_eV_Å": "under 0.05"}, "ground_state": {"method": "r²SCAN", "program": "dft", "energy_above_hull_meV_per_atom": 13, "magnetic_order": "none"}, "notes_on_the_results": {"notes": ["Without the coupling, the valence edge at Γ has three levels within 66 meV. With it, the second pair of levels there lies 58 meV lower than the first, and the third 96 meV lower. The closest fit to one threefold level has a split-off energy of 50 meV. That doesn't count as a value, since without the coupling another level lies only 183 meV beyond them, and may be among those pairs.", "Without the coupling, the conduction edge isn't a threefold level that lies clear of the other bands, so it gets no split-off energy.", "Spins at the valence edge: the band's two branches lie within 1 meV of each other. Near Γ they have no splitting that is linear in k, or one with a coefficient under 0.05 eV Å. The fit gives about 0.006, which is too small to be resolved here.", "Spins at the conduction edge: the band's two branches lie within 1 meV of each other. Near Γ they have no splitting that is linear in k, or one with a coefficient under 0.05 eV Å."]}, "run_times": {"this_property": ["r²SCAN+SOC single point with band energies (10 atoms, 108 k-points, with a search for the band edges over many further k-points): 10 s on 16 vCPUs (Intel Xeon)."]}}